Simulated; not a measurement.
{"formula": "Mg2CrTaN4", "space_group": "P2/m", "property": "vacancy", "of": {"defect": "Mg vacancy", "site": ["Mg", "1e", 0.5, 0.5, 0], "charge": 0}, "method": {"name": "r²SCAN supercell, relaxed in a fixed cell", "program": "dft", "known_error": "In 25 pure metals the vacancy's energy was 0.3 eV from the measured one on average and up to 1.1 eV off, and five vacancies other than O's in compounds with a gap were 0.2 to 1.1 eV too low; no alloy or metallic compound was checked, and of magnetic compounds only two oxides, whose O vacancies were 0.3 and 0.9 eV too high."}, "notes": ["It is in an antiferromagnetic supercell of 96 atoms that repeats every 10.2 Å.", "In the compound the chemical potential of Mg is at most its element's, and wherever it is lower, the vacancy costs less by as much.", "Only the neutral defect was calculated, though in a crystal with a gap a charged one may cost less.", "An element's sites are numbered in the order in which the structure lists them.", "The values leave out spin–orbit coupling.", "The remaining notes are on the crystal's structure and ground state.", "r²SCAN can choose the wrong magnetic order, or give one to a crystal that really has none."], "caution": "Some of these results are doubtful; see the notes after them.", "values": {"formation_energy_with_its_atom_put_in_its_element_eV": 4.32, "the_same_with_no_atom_moved_eV": 5.38, "element_as": "hcp Mg (space group P6_3/mmc)", "change_of_net_moment_muB": 0.1}, "structure": {"cell": {"a": 5.195, "b": 3.048, "c": 5.323, "beta": 108.79}, "sites": [["Mg", "1a", 0, 0, 0], ["Mg", "1e", 0.5, 0.5, 0], ["Cr", "1f", 0, 0.5, 0.5], ["Ta", "1g", 0.5, 0, 0.5], ["N", "2m", 0.2465, 0, 0.7339], ["N", "2n", 0.2581, 0.5, 0.2669]], "relaxed_in": "r²SCAN", "starting_structure": "a calculated one from the Alexandria database"}, "ground_state": {"method": "r²SCAN", "program": "dft", "energy_above_hull_meV_per_atom": 0, "magnetic_order": "antiferromagnetic"}, "notes_on_the_results": {"notes": ["Of the sites that DFT relaxed, the cheapest is Mg2.", "Relaxing moves the nearest atoms: 6 N by 0.10 Å outwards on average.", "The crystal's gap in r²SCAN is 0.70 eV, and the vacancy leaves 2.0 holes in the valence band or near it. Electrons or holes crowd the band of so small a cell, and an estimate of that, 0.20 eV, has been taken off the energy. Even so, the vacancy's energy can lie 0.5 eV from a lone one's.", "Many real oxides, nitrides and halides trap a hole on one or two anions beside a cation's vacancy, and a functional without exact exchange tends to spread it. So such a vacancy's empty levels may lie much deeper in the gap, and nothing here shows that it is a shallow acceptor.", "A learned potential (PET-OMat) gave DFT its first guesses, and found no other low minimum by pushing the atoms around this vacancy. Eight further starting structures for DFT had a new bond between two of the vacancy's anions. Those gave no clearly lower form. Also relaxed: Mg1 from its first guess, 0.29 eV higher (its largest move is Ta's 0.13 Å); Mg1 from a starting structure with bonded anions, 0.40 eV higher (its largest move is Cr's 0.14 Å); Mg1 from a starting structure with bonded anions, 0.46 eV higher (its largest move is Cr's 0.31 Å and its shortest new contact is Cr–N at 1.69 Å); Mg2 from a starting structure with bonded anions, 3.06 eV higher; Mg1 from a starting structure with bonded anions, 3.21 eV higher.", "The remaining notes are on the crystal's structure and ground state.", "Without a U, the gap in r²SCAN of a compound with moments on an open d shell can be several times too narrow."]}, "run_times": {"this_property": ["The learned potential PET-OMat, relaxations of a supercell with a vacancy (95 atoms, 2 defect positions): 63 s on 16 vCPUs (AMD EPYC).", "r²SCAN relaxation in a fixed cell, 11 runs (12 k-points, spin-polarised): from 78 s (96 atoms, 5 steps) to 9.4 min (95 atoms, 15 steps) on 16 vCPUs, summing to 52 min.", "r²SCAN single point, 11 runs (spin-polarised): from 51 s (16 atoms, 270 k-points) to 2.6 min (95 atoms, 45 k-points) on 16 vCPUs (Intel Xeon), summing to 18 min.", "r²SCAN single point (16 atoms, 72 k-points, spin-polarised): 33 s on 4 vCPUs (Intel Xeon).", "Together these used 19 vCPU-hours.", "Its runs, timed or not, include those on the perfect crystal, but not any shared ones behind its element's energy."]}}